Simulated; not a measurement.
{"material": "ZrO2 with Ce on 12.5% of the cation sites, with the dopants in quasi-random arrangement 2, stress-free", "series": ["ZrO2 with 4 Ce on cation sites, in a cell of 32 formula units, stress-free: the dopants' arrangement changes", "ZrO2 with 4 X on cation sites, in a cell of 32 formula units, with the dopants in quasi-random arrangement 2, stress-free: the element X changes", "ZrO2 with n Ce on cation sites, in a cell of 32 formula units, with the dopants in quasi-random arrangement 2, stress-free: the number n changes"], "method": "Plane-wave PAW DFT in our DFT code, with static nuclei, in a neutral periodic cell of 32 formula units, Zr28Ce4O64. Structures were searched with the learned potential PET-MAD, which also proposed the steps, and relaxed on r²SCAN+rVV10's forces at the k-point (¼, ¼, ¼). Values in r²SCAN, PBEsol and LDA are each relaxed again in that functional, on its own lattice, and HSE06's are single points on the r²SCAN+rVV10 structures. Energies, gaps and charges are taken on four k-points that include Γ, after a search for lower electronic states, which also tries spin in the main method, and in the others if the gap is narrow. A gap is between the last filled and the first empty level there, a defect's included. The smooth cutoff is centred at 570 eV, or 510 eV in HSE06. The cell's edges are free and its angles held. The polar phase's long axis is a, its polar and spacer layers alternate along b, and its polar axis is c. Space groups are those of the pure oxides. The starting state was tested for a plateau by relaxing its atoms further, towards 0.001 eV/Å, and then its cell if they moved, and any fall of over 0.5 meV per formula unit was kept. The reversed states and any minimum on a route weren't tested so. The cations are in one fixed quasi-random arrangement. VASP 6.6.1 repeated the r²SCAN+rVV10 points at (¼, ¼, ¼) and 600 eV. Coordinations are Hoppe's effective ones, with their weighted bond lengths. The dopants' and vacancies' sites aren't searched again in the reversed state, so it can differ in energy. Uniform reversal is a climbing elastic band on which the rows of anions along c are held in step, as is the ions' net shift along a and b. The atoms are otherwise free. A barrier is its top over the starting state. That top wasn't tested for a second unstable direction, so a lower way may lie beside it. The polarisation is half the charge that a reversal moves along c, by Berry phases. Those phases, and the images' and the reversed state's energies, are at (¼, ¼, ¼). The steepest slope is the field along c at which the band's own path would run downhill throughout. Nothing is relaxed in a field, so it only estimates the intrinsic coercive field. Real films switch by nuclei and moving walls, at lower fields. The free path holds no atoms, and its barrier depends on the cell's size. It was searched with PET-MAD, on which its way between the saddles rests. The other methods have only the saddle that is highest in the main one.", "known_errors": ["The checks against measurements give mean differences, for r²SCAN+rVV10 unless another method is named. Our marks were set beforehand. A value's is in brackets, and changes between compositions or stresses have to be within 50% of their size, with 80% going the right way.", "The polarisation by the tetragonal route, against spontaneous ones inferred from Y-doped HfO2 films: 12% off on 3 values (mark 20%). This met our marks.", "That polarisation, against √3 times the remanent one of (111) HfO2 films with Ce, Y or Zr: 2.1 times as large on 5 values (mark 20%); the changes are 46% off; 2 of 2 go the right way. This missed our marks. A remanent value counts only the part of a film that is polar and switches.", "The steepest slope of a uniform reversal's energy against its polarisation, on the route where it's least, against the coercive fields along c of (111) HfO2 films with Ce, Y or Zr: 7.7 times as large on 5 values (mark 50%). This missed our marks. Films switch by nuclei and moving walls.", "Barriers have no measured values. Other dopants weren't checked, nor the effects of vacancies or strain.", "VASP's r²SCAN+rVV10 differs by 4% on 22 barriers (of 74 meV per formula unit on average).", "In undoped crystals, on 24 barriers (of 106 meV per formula unit on average), the differences from the RPA are 5% for r²SCAN+rVV10, 7% for r²SCAN, 5% for PBEsol, 9% for LDA and 12% for HSE06.", "The free path is searched twice, the second time harder, and the lower sound one is kept. ", "Our DFT code warns that the Berry phases' mesh is coarse, but 2×2×4 k-points changed 15 polarisations by 0.3% at most.", "Another quasi-random arrangement of the dopants changed 48 uniform barriers by 11% on average, and 37 meV per formula unit at most."], "starting_state": {"r²SCAN+rVV10": {"a_b_c_A": [5.307, 5.117, 5.135], "volume_per_cation_site_A3": 34.86, "by_element": {"Ce": {"coordination": 6.7, "bond_A": 2.268, "bader_charge_e": 2.41}, "Zr": {"coordination": 6.7, "bond_A": 2.15, "bader_charge_e": 2.69}, "O": {"coordination": 3.4, "bond_A": 2.16, "bader_charge_e": -1.33}}, "mean_anion_shifts_from_fluorite_A": {"tetragonal_along_a": 0.346, "polar_along_c": 0.268, "antipolar_along_c": 0.267}}, "gap_eV": {"r²SCAN+rVV10": 2.31, "HSE06": 3.87}}, "uniform_reversal": {"by the tetragonal structure": {"motion": "The threefold oxygens go back through their fluorite sites, and the same layers end polar.", "barrier_meV_per_formula_unit": {"r²SCAN+rVV10": 21.7, "r²SCAN": 21.7, "PBEsol": 19.5, "HSE06": 21.4, "r²SCAN+rVV10 in VASP": 21.6}, "polarisation_uC_per_cm2": {"r²SCAN+rVV10": 47.9, "r²SCAN": 45.7, "PBEsol": 48.1, "LDA": 49.3}, "steepest_slope_as_a_field_there_and_back_MV_per_cm": {"r²SCAN+rVV10": [6.4, 6.1], "r²SCAN": [6.1, 5.9], "PBEsol": [6.0, 5.9], "LDA": [8.0, 7.8]}, "reversed_state's_energy_meV_per_formula_unit": {"r²SCAN+rVV10": 2.3, "r²SCAN": 2.2, "PBEsol": 1.8, "LDA": 1.8}, "r²SCAN+rVV10": {"tetragonal_minimum": "yes", "anions'_mean_travel_against_the_cations_A": 0.533, "effective_charge_of_an_anion_over_that_travel_e": -1.96, "images": {"charge_switched_uC_per_cm2": [0.0, 6.7, 13.0, 19.0, 23.8, 35.2, 48.1, 59.8, 67.9, 73.4, 82.4, 89.2, 95.7], "energy_meV_per_formula_unit": [0.0, 4.0, 12.5, 19.0, 20.6, 12.9, 5.3, 11.7, 19.6, 21.7, 15.1, 6.3, 2.3], "largest_force_left_eV_per_A": 0.04}}, "top": {"r²SCAN+rVV10": {"a_b_c_A": [5.279, 5.133, 5.143], "volume_per_cation_site_A3": 34.84, "by_element": {"Ce": {"coordination": 7.2, "bond_A": 2.288, "bader_charge_e": 2.41}, "Zr": {"coordination": 6.4, "bond_A": 2.142, "bader_charge_e": 2.69}, "O": {"coordination": 3.2, "bond_A": 2.157, "bader_charge_e": -1.33}}, "mean_anion_shifts_from_fluorite_A": {"tetragonal_along_a": 0.295, "polar_along_c": -0.132, "antipolar_along_c": -0.105}}, "gap_eV": {"r²SCAN+rVV10": 2.39, "HSE06": 3.92}}}, "with the layers changing roles": {"motion": "The spacer layers turn polar as the polar ones turn into spacers. Halfway is the Pbcn structure, or the tetragonal one where the antipolar shift vanishes.", "barrier_meV_per_formula_unit": {"r²SCAN+rVV10": 23.5, "r²SCAN": 23.3, "PBEsol": 21.1, "HSE06": 22.7, "r²SCAN+rVV10 in VASP": 23.5}, "polarisation_uC_per_cm2": {"r²SCAN+rVV10": 48.2, "r²SCAN": 46.0, "PBEsol": 48.4, "LDA": 49.9}, "steepest_slope_as_a_field_there_and_back_MV_per_cm": {"r²SCAN+rVV10": [6.3, 6.1], "r²SCAN": [6.2, 5.9], "PBEsol": [6.1, 5.8], "LDA": [7.9, 7.5]}, "reversed_state's_energy_meV_per_formula_unit": {"r²SCAN+rVV10": 3.8, "r²SCAN": 3.8, "PBEsol": 3.6, "LDA": 3.9}, "antipolar_shift_near_halfway_A": {"r²SCAN+rVV10": 0.02, "r²SCAN": 0.02, "PBEsol": 0.02, "LDA": 0.02}, "r²SCAN+rVV10": {"anions'_mean_travel_against_the_cations_A": 0.538, "effective_charge_of_an_anion_over_that_travel_e": -1.95, "images": {"charge_switched_uC_per_cm2": [0.0, 5.9, 11.9, 17.8, 24.0, 31.9, 40.5, 54.9, 62.8, 69.9, 73.5, 79.7, 85.1, 90.6, 96.5], "energy_meV_per_formula_unit": [0.0, 3.4, 10.9, 18.3, 21.1, 17.1, 9.2, 9.6, 17.2, 22.6, 23.6, 20.6, 14.2, 7.3, 3.8], "largest_force_left_eV_per_A": 0.06}}, "top": {"r²SCAN+rVV10": {"a_b_c_A": [5.278, 5.136, 5.143], "volume_per_cation_site_A3": 34.86, "by_element": {"Ce": {"coordination": 7.1, "bond_A": 2.285, "bader_charge_e": 2.42}, "Zr": {"coordination": 6.4, "bond_A": 2.143, "bader_charge_e": 2.69}, "O": {"coordination": 3.2, "bond_A": 2.157, "bader_charge_e": -1.33}}, "mean_anion_shifts_from_fluorite_A": {"tetragonal_along_a": 0.296, "polar_along_c": -0.134, "antipolar_along_c": 0.108}}, "gap_eV": {"r²SCAN+rVV10": 2.47, "HSE06": 3.98}}}, "across the cation planes": {"motion": "The threefold oxygens go on through a plane of cations, by the Pbcm structure. That moves charge the opposite way to the other two routes.", "barrier_meV_per_formula_unit": {"r²SCAN+rVV10": 125.3, "r²SCAN": 137.7, "PBEsol": 130.5, "LDA": 128.5, "HSE06": 157.7, "r²SCAN+rVV10 in VASP": 126.0}, "polarisation_uC_per_cm2": {"r²SCAN+rVV10": 69.9, "r²SCAN": 71.5, "PBEsol": 70.4, "LDA": 70.8}, "steepest_slope_as_a_field_there_and_back_MV_per_cm": {"r²SCAN+rVV10": [12.6, 12.6], "r²SCAN": [13.5, 13.5], "PBEsol": [13.4, 13.5], "LDA": [13.6, 13.6]}, "reversed_state's_energy_meV_per_formula_unit": {"r²SCAN+rVV10": 0.6, "r²SCAN": 0.6, "PBEsol": 0.6, "LDA": 0.7}, "r²SCAN+rVV10": {"anions'_mean_travel_against_the_cations_A": 0.747, "effective_charge_of_an_anion_over_that_travel_e": -2.03, "images": {"charge_switched_uC_per_cm2": [0.0, 8.7, 19.1, 32.9, 50.3, 70.0, 89.6, 106.9, 120.6, 131.1, 139.8], "energy_meV_per_formula_unit": [0.0, 7.0, 29.2, 66.2, 106.9, 125.2, 107.4, 66.7, 30.0, 7.7, 0.6], "largest_force_left_eV_per_A": 0.04}}, "top": {"r²SCAN+rVV10": {"a_b_c_A": [5.331, 5.062, 5.041], "volume_per_cation_site_A3": 34.01, "by_element": {"Ce": {"coordination": 6.7, "bond_A": 2.283, "bader_charge_e": 2.4}, "Zr": {"coordination": 6.1, "bond_A": 2.129, "bader_charge_e": 2.67}, "O": {"coordination": 3.0, "bond_A": 2.131, "bader_charge_e": -1.32}}, "mean_anion_shifts_from_fluorite_A": {"tetragonal_along_a": 0.372, "polar_along_c": 0.631, "antipolar_along_c": 0.631}}, "gap_eV": {"r²SCAN+rVV10": 2.26, "HSE06": 3.82}}}}, "easiest_uniform_route": {"r²SCAN+rVV10": "by the tetragonal structure or with the layers changing roles (within 2 meV)", "r²SCAN": "by the tetragonal structure or with the layers changing roles (within 2 meV)", "PBEsol": "by the tetragonal structure or with the layers changing roles (within 2 meV)", "HSE06": "by the tetragonal structure or with the layers changing roles (within 2 meV)", "r²SCAN+rVV10 in VASP": "by the tetragonal structure or with the layers changing roles (within 2 meV)"}, "lowest_free_path_found": {"search": "PET-MAD relaxed 14 paths, towards 3 reversed states. The one that was kept, by its r²SCAN+rVV10 top, began as the route by the tetragonal structure, taken as a moving front. It has 2 high summits in PET-MAD, of which r²SCAN+rVV10 refined 1.", "barrier_meV_per_formula_unit": {"r²SCAN+rVV10": 19.9, "r²SCAN": 20.1, "PBEsol": 17.3, "LDA": 12.7, "HSE06": 20.1, "r²SCAN+rVV10 in VASP": 19.8}, "note": "Its rows of oxygen are in step at its top, as at a saddle of uniform reversal, though a single atom can lead the motion there.", "r²SCAN+rVV10": {"barrier_eV_per_cell": 0.64, "rows_of_oxygen_at_the_top": {"under a fifth of the way": 0, "on their way": 8, "over four fifths of the way": 0}}, "top": {"r²SCAN+rVV10": {"a_b_c_A": [5.275, 5.132, 5.145], "volume_per_cation_site_A3": 34.82, "by_element": {"Ce": {"coordination": 7.3, "bond_A": 2.294, "bader_charge_e": 2.41}, "Zr": {"coordination": 6.4, "bond_A": 2.143, "bader_charge_e": 2.69}, "O": {"coordination": 3.2, "bond_A": 2.159, "bader_charge_e": -1.33}}, "mean_anion_shifts_from_fluorite_A": {"tetragonal_along_a": 0.292, "polar_along_c": -0.128, "antipolar_along_c": -0.102}}, "gap_eV": {"r²SCAN+rVV10": 2.37, "HSE06": 3.88}}}, "changes": {"from": "ZrO2 with Ce on 12.5% of the cation sites, stress-free", "the barrier to uniform reversal by the tetragonal structure, in meV per formula unit": {"r²SCAN+rVV10": -2.6, "r²SCAN": -2.8, "PBEsol": -2.8, "HSE06": -2.9, "methods_agree_on_the_sign": "yes"}, "the barrier to uniform reversal with the layers changing roles, in meV per formula unit": {"r²SCAN+rVV10": -1.2, "r²SCAN": -1.3, "PBEsol": -1.1, "LDA": -0.6, "HSE06": -1.3, "methods_agree_on_the_sign": "too close to tell"}, "the barrier to uniform reversal across the cation planes, in meV per formula unit": {"r²SCAN+rVV10": -3.9, "r²SCAN": -4.2, "PBEsol": -4.6, "LDA": -5.0, "HSE06": -4.3, "methods_agree_on_the_sign": "yes"}, "the barrier on the lowest free path found, in meV per formula unit": {"r²SCAN+rVV10": -2.1, "r²SCAN": -2.4, "PBEsol": -2.6, "LDA": -2.0, "HSE06": -2.2, "methods_agree_on_the_sign": "too close to tell", "note": "The two paths lead to different reversed states, by different routes, which the methods can rank differently. The two paths differ in kind, as only one has its rows in step at its top."}, "the polarisation that reverses by the tetragonal structure, in μC/cm²": {"r²SCAN+rVV10": 0.2, "r²SCAN": 0.0, "PBEsol": 0.1, "LDA": 0.0, "methods_agree_on_the_sign": "too close to tell"}, "the polarisation that reverses across the cation planes, in μC/cm²": {"r²SCAN+rVV10": -0.8, "r²SCAN": -0.6, "PBEsol": -0.6, "LDA": -0.8, "methods_agree_on_the_sign": "yes"}}, "r²SCAN+rVV10_structure_at_the_top_by_the_tetragonal_structure": {"cell_A": [[10.557, 0.0, 0.0], [0.0, 10.266, 0.0], [0.0, 0.0, 10.287]], "fractional_positions": {"Ce": "0.9929 0.9962 0.0193; 0.0006 0.2505 0.2722; 0.2538 0.0024 0.7693; 0.2554 0.5026 0.2691", "Zr": "0.9886 0.0085 0.5281; 0.0054 0.2539 0.7730; 0.9911 0.5093 0.0262; 0.9901 0.5073 0.5292; 0.0038 0.7506 0.2776; 0.0083 0.7423 0.7754; 0.2556 0.0030 0.2769; 0.2451 0.2468 0.0219; 0.2444 0.2489 0.5240; 0.2577 0.5047 0.7752; 0.2474 0.7503 0.0257; 0.2405 0.7448 0.5243; 0.4921 0.0030 0.0293; 0.4938 0.0039 0.5232; 0.5077 0.2448 0.2755; 0.5104 0.2452 0.7783; 0.4962 0.5006 0.0244; 0.4910 0.5043 0.5294; 0.5090 0.7459 0.2794; 0.5077 0.7450 0.7780; 0.7551 0.0018 0.2793; 0.7529 0.0028 0.7735; 0.7403 0.2419 0.0298; 0.7401 0.2506 0.5281; 0.7569 0.5054 0.2789; 0.7570 0.5034 0.7800; 0.7373 0.7452 0.0268; 0.7399 0.7459 0.5296", "O": "0.1487 0.1238 0.1471; 0.1075 0.1066 0.3982; 0.1379 0.1290 0.6424; 0.1072 0.1274 0.8947; 0.1011 0.3748 0.1239; 0.1534 0.3612 0.3887; 0.0837 0.3705 0.6321; 0.1710 0.3582 0.8724; 0.1395 0.6282 0.1410; 0.0985 0.6206 0.4014; 0.1442 0.6223 0.6492; 0.1032 0.6111 0.8929; 0.0954 0.8661 0.1427; 0.1683 0.8549 0.3781; 0.0881 0.8681 0.6342; 0.1470 0.8582 0.8902; 0.3958 0.1301 0.1524; 0.3529 0.1345 0.3997; 0.3968 0.1366 0.6463; 0.3642 0.1390 0.9030; 0.3508 0.3835 0.1183; 0.4138 0.3854 0.3810; 0.3321 0.3954 0.6216; 0.4205 0.3967 0.8675; 0.3986 0.6352 0.1458; 0.3613 0.6410 0.4035; 0.3959 0.6326 0.6526; 0.3527 0.6325 0.9001; 0.3358 0.8934 0.1240; 0.4188 0.8981 0.3673; 0.3428 0.8871 0.6149; 0.4081 0.8821 0.8827; 0.6403 0.1105 0.1465; 0.6034 0.1144 0.3948; 0.6438 0.1175 0.6455; 0.6057 0.1137 0.8969; 0.5912 0.3571 0.1277; 0.6631 0.3569 0.3759; 0.5844 0.3598 0.6278; 0.6659 0.3593 0.8803; 0.6453 0.6125 0.1464; 0.6049 0.6120 0.3976; 0.6443 0.6155 0.6496; 0.6048 0.6160 0.8973; 0.5846 0.8565 0.1286; 0.6627 0.8575 0.3806; 0.5858 0.8620 0.6323; 0.6582 0.8609 0.8812; 0.8781 0.1275 0.1491; 0.8488 0.1311 0.4046; 0.8931 0.1370 0.6497; 0.8507 0.1359 0.8941; 0.8427 0.3839 0.1311; 0.9027 0.3990 0.3870; 0.8338 0.3913 0.6320; 0.9164 0.3949 0.8773; 0.8944 0.6285 0.1529; 0.8502 0.6409 0.3984; 0.8926 0.6365 0.6496; 0.8535 0.6333 0.9019; 0.8350 0.8767 0.1358; 0.9170 0.8973 0.3745; 0.8315 0.8959 0.6182; 0.9002 0.8835 0.8642"}}, "run_times": ["tighter r²SCAN+rVV10 relaxations of the phases in our DFT code, 4 runs (96 atoms): 98 to 139 s each on 8 vCPUs (AMD EPYC, AMD EPYC 9755, Intel Xeon).", "one route's r²SCAN+rVV10 relaxations and elastic bands in our DFT code, with starts and steps from PET-MAD, 3 runs (96 atoms): 354 to 898 s each on 16 vCPUs (AMD EPYC).", "a search for paths with PET-MAD, and its r²SCAN+rVV10 saddles in our DFT code, 2 runs (96 atoms): 721 to 2,222 s each on 16 vCPUs (Intel Xeon).", "r²SCAN+rVV10 single points in our DFT code, with a search for lower electronic states and Bader charges (96 atoms): 1,650 s on 8 vCPUs (Intel Xeon).", "the phases, bands and saddle relaxed again in r²SCAN, in our DFT code, with steps from PET-MAD (96 atoms): 1,928 s on 8 vCPUs (AMD EPYC).", "tighter r²SCAN relaxations of the phases in our DFT code (96 atoms): 369 s on 8 vCPUs (Intel Xeon).", "r²SCAN single points in our DFT code, with a search for lower electronic states (96 atoms): 1,076 s on 8 vCPUs (Intel Xeon).", "the phases, bands and saddle relaxed again in PBEsol, in our DFT code, with steps from PET-MAD (96 atoms): 1,093 s on 8 vCPUs (Intel Xeon).", "tighter PBEsol relaxations of the phases in our DFT code (96 atoms): 193 s on 8 vCPUs (Intel Xeon).", "PBEsol single points in our DFT code, with a search for lower electronic states (96 atoms): 631 s on 8 vCPUs (Intel Xeon).", "the phases, bands and saddle relaxed again in LDA, in our DFT code, with steps from PET-MAD (96 atoms): 1,857 s on 8 vCPUs (AMD EPYC).", "tighter LDA relaxations of the phases in our DFT code (96 atoms): 129 s on 8 vCPUs (Intel Xeon).", "LDA single points in our DFT code, with a search for lower electronic states (96 atoms): 406 s on 8 vCPUs (Intel Xeon).", "HSE06 single points in our DFT code, with a search for lower electronic states (96 atoms): 5,249 s on 16 vCPUs (Intel Xeon).", "r²SCAN+rVV10 single points in our DFT code, with a search for lower electronic states and Berry phases (96 atoms): 843 s on 16 vCPUs (AMD EPYC).", "r²SCAN single points in our DFT code, with a search for lower electronic states and Berry phases (96 atoms): 2,211 s on 8 vCPUs (Intel Xeon).", "PBEsol single points in our DFT code, with a search for lower electronic states and Berry phases (96 atoms): 1,059 s on 8 vCPUs (Intel Xeon).", "LDA single points in our DFT code, with a search for lower electronic states and Berry phases (96 atoms): 966 s on 8 vCPUs (Intel Xeon)."]}